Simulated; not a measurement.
{"formula": "AuSb(PO4)2", "space_group": "C2/m", "property": "elastic stiffness", "method": {"name": "r²SCAN, from the stresses under small strains with the atoms relaxed, at 0 K", "program": "dft", "known_error": "In our tests of r²SCAN on semiconductors and insulators without moments, the bulk modulus was typically 6% from the measured one (167 crystals), and the shear modulus 4%, mostly too high (57)."}, "notes": ["The values leave out spin–orbit coupling.", "The remaining notes are on the crystal's structure and ground state.", "In our tests on compounds of Rh, Ir, Pd, Pt or Au with oxygen or a halogen, the gap in r²SCAN was typically 30 to 50% narrower than HSE06's, which may itself be too wide.", "With spin–orbit coupling a gap in r²SCAN is usually too narrow, so it needn't be nearer the real one than the gap without."], "caution": "Some of these results are doubtful; see the notes after them.", "values": {"bulk_modulus_GPa": null, "shear_modulus_GPa": null, "young_modulus_GPa": null, "poisson_ratio": null, "elastically_stable": null, "elastic_constants_GPa": null, "density_g_per_cm3": 4.69}, "structure": {"cell": {"a": 8.319, "b": 5.212, "c": 8.458, "beta": 100.99}, "sites": [["Au", "2a", 0, 0, 0], ["Sb", "2c", 0, 0, 0.5], ["P", "4i", 0.3169, 0, 0.3076], ["O", "4i", 0.2174, 0, 0.4446], ["O", "4i", 0.2245, 0, 0.1393], ["O", "8j", 0.0688, 0.2614, 0.6654]], "relaxed_in": "r²SCAN", "starting_structure": "a calculated one from the Alexandria database"}, "ground_state": {"method": "r²SCAN", "program": "dft", "energy_above_hull_meV_per_atom": 30, "magnetic_order": "none"}, "notes_on_the_results": {"notes": ["A strain of about 1% moves atoms by up to 0.29 Å, and that cell ends about 5 meV per atom below the relaxed crystal. So the crystal is unstable, or only a small barrier keeps it from a lower structure, and there are no reliable elastic constants. Atoms of the site O3, counting that element's sites in the structure's order, move furthest, one of them roughly along [1−11], under the strain ε₅ = −1.5%, ε₆ = +1.5% (x along a and y in the plane of a and b).", "A linear fit to the stresses all the same gives, in GPa, C₁₁ = 90.9, C₁₂ = 51.0, C₁₃ = 44.4, C₂₂ = 133, C₂₃ = 27.1, C₃₃ = 69.9, C₄₄ = −12.6, C₅₅ = 49.5, C₆₆ = −44.2, C₁₅ = 39.6, C₂₅ = −0.8, C₃₅ = 44.5, C₄₆ = −50.4 (atoms relaxed under strains of about 1%, x along a and y in the plane of a and b). By those the crystal would be mechanically unstable, but such a fit can't show that it is. These numbers may be far off, and don't count as results.", "That fit includes the lower structure's stress, so its numbers aren't this crystal's."]}, "run_times": {"this_property": ["r²SCAN relaxation in a fixed cell for the elastic constants, 8 runs (12 atoms, 108 k-points): from 10 s (6 steps) to 25 s (8 steps) on 16 vCPUs (AMD EPYC), summing to 2.4 min."]}}